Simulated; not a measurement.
{"formula": "Fe8Co", "space_group": "I4/mmm", "property": "plasma frequency and Fermi velocity", "method": {"name": "r²SCAN", "program": "The DFT code and BoltzTraP2 26.3.1", "known_error": "In our tests on 28 metals, its plasma frequencies missed the measured ones by 13% in the median and were mostly too high, most of all in the magnets Fe and FeSn, at 1.7 and 2.6 times the measured."}, "notes": ["BoltzTraP2 interpolated the bands from 210 irreducible k-points. The sums over the Fermi surface are at 300 K, without spin–orbit coupling. The plasma frequency is Drude's, unscreened. All electrons are taken to have one mean free path λ, which isn't calculated. Correlations that make electrons heavier are left out.", "These are the figures of the magnetic order that is given, and can change much with that order.", "The remaining notes are on the crystal's structure and ground state.", "r²SCAN puts the magnetic metals Cr, Fe and Co too low in energy beside many of their compounds, so one that has been made can seem unstable, most of all where that element is among its competing phases.", "r²SCAN can give a metal moments that are too large, or that the real one lacks, and can choose the wrong order."], "values": {"plasma_frequency_eV": 5.69, "rms_fermi_velocity_1e5_m_per_s": 4.4, "resistivity_times_mean_free_path_1e-16_ohm_m2": 9.06, "lowest_plasma_frequency_eV": 5.6, "highest_plasma_frequency_eV": 5.87, "resistivity_times_mean_free_path_along_best_axis_1e-16_ohm_m2": 7.03, "resistivity_times_mean_free_path_along_worst_axis_1e-16_ohm_m2": 10.6, "spin_polarisation_of_current_percent": 50}, "structure": {"cell": {"a": 8.588, "c": 2.843}, "sites": [["Fe", "8h", 0.3355, 0.3355, 0], ["Fe", "8i", 0.3344, 0, 0], ["Co", "2a", 0, 0, 0]], "relaxed_in": "r²SCAN", "starting_structure": "a calculated one from the Alexandria database"}, "ground_state": {"method": "r²SCAN", "program": "dft", "energy_above_hull_meV_per_atom": 2, "magnetic_order": "ferromagnetic"}, "notes_on_the_results": {"notes": ["The plasma frequency is 5.60 eV in the ab plane and 5.87 along c, with a root mean square of 5.69.", "The resistivity times λ is 10.6 × 10⁻¹⁶ Ω m² in the ab plane and 7.03 along c, with a harmonic mean of 9.06.", "The mean plasma frequency is 4.94 eV for the majority spin and 2.83 eV for the minority spin, which add in squares. In these sums the two spins have 0.13 and 0.62 states per eV and atom, with root-mean-square velocities of 9.24 and 2.40 × 10⁵ m/s. With one relaxation time, the current's spin polarisation is 50%, in favour of the majority spin."]}, "run_times": {"this_property": ["r²SCAN single point with band energies, 3 runs (9 atoms, 768 k-points, spin-polarised): from 18 s (bands at 96 k-points) to 21 s (bands at 320 k-points) on 16 vCPUs (AMD EPYC), summing to 57 s.", "BoltzTraP2, band interpolation and Boltzmann transport, 2 runs (9 atoms, 19 bands): 39 s (96 irreducible k-points) and 39 s (210 irreducible k-points) on 4 vCPUs (AMD EPYC).", "Together these used 20 vCPU-minutes."]}}